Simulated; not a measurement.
{"formula": "MgAl2O4", "space_group": "Cmcm", "property": "Seebeck coefficient against doping and temperature", "of": {"carriers": "holes"}, "method": {"name": "Boltzmann equation at a constant relaxation time, on r²SCAN's bands with spin–orbit coupling", "program": "The DFT code and BoltzTraP2 26.3.1", "known_error": "In our only tests with gaps over 1 eV in r²SCAN, on three oxides and TiCoSb, whose gaps reach 2.2 eV, it fell short of all 14 measured coefficients, typically by a third. Our checks add no k-points between the lines that a note describes, so a value can occasionally be off by several times what they show, above all where many bands cross near an edge, as in a supercell."}, "notes": ["Each mass is that of one parabolic band with as many holes and the same conductivity or Seebeck coefficient.", "While one sign of carrier conducts, the coefficient depends on how the relaxation time changes with energy, and not on its length. The second set of values has scattering in proportion to the density of states, which in doped crystals missed measurements by more, nearly always falling short, and sometimes had the wrong sign.", "Doping only moves the Fermi level in the static crystal's bands, which is crude at 10²¹ per cm³. Phonon drag and polarons are left out, and whether the crystal can be so doped or so heated isn't calculated.", "The remaining notes are on the crystal's structure and ground state.", "The gap in r²SCAN is typically 20 to 30% too narrow, by our tests."], "caution": "Some of these results are doubtful; see the notes after them.", "structure": {"cell": {"a": 2.775, "b": 9.17, "c": 9.372}, "sites": [["Mg", "4c", 0, 0.1113, 0.25], ["Al", "8f", 0, 0.3656, 0.0731], ["O", "4a", 0, 0, 0], ["O", "4c", 0, 0.4518, 0.25], ["O", "8f", 0, 0.2699, 0.6101]], "relaxed_in": "r²SCAN", "starting_structure": "a calculated one from the Open Quantum Materials Database"}, "values": {"net_doping_per_cm3": [1e+18, 1e+19, 1e+20, 1e+21], "seebeck_coefficient_microvolt_per_K": {"300 K": [678, 480, 287, 124], "600 K": [781, 582, 385, 198], "900 K": [834, 635, 438, 244]}, "seebeck_coefficient_with_scattering_by_density_of_states_microvolt_per_K": {"300 K": [603, 405, 213, 62], "600 K": [712, 514, 318, 142], "900 K": [782, 584, 387, 202]}, "seebeck_coefficient_by_axis_microvolt_per_K": {"a": {"300 K": [675, 477, 283, 117], "600 K": [768, 570, 373, 184], "900 K": [817, 619, 421, 227]}, "b": {"300 K": [696, 498, 308, 176], "600 K": [832, 633, 436, 248], "900 K": [882, 683, 485, 289]}, "c": {"300 K": [696, 498, 308, 161], "600 K": [832, 634, 437, 250], "900 K": [884, 686, 488, 292]}}, "conductivity_over_relaxation_time_1e18_per_ohm_m_s": {"300 K": [0.015, 0.15, 1.5, 12], "600 K": [0.011, 0.11, 1.1, 10], "900 K": [0.0092, 0.092, 0.92, 8.7]}, "conductivity_over_relaxation_time_by_axis_1e18_per_ohm_m_s": {"a": {"300 K": [0.039, 0.39, 3.8, 31], "600 K": [0.027, 0.27, 2.7, 24], "900 K": [0.021, 0.21, 2.1, 19]}, "b": {"300 K": [0.001, 0.01, 0.098, 0.91], "600 K": [0.001, 0.01, 0.1, 1.0], "900 K": [0.0011, 0.011, 0.11, 1.1]}, "c": {"300 K": [0.0054, 0.054, 0.53, 4.9], "600 K": [0.0054, 0.054, 0.54, 5.4], "900 K": [0.0057, 0.057, 0.57, 5.8]}}, "fermi_level_below_the_valence_band_top_eV": {"300 K": [-0.14, -0.08, -0.02, 0.07], "600 K": [-0.34, -0.23, -0.1, 0.03], "900 K": [-0.57, -0.39, -0.21, -0.02]}, "conductivity_mass_in_electron_masses": {"300 K": [1.9, 1.9, 1.9, 2.3], "600 K": [2.5, 2.5, 2.6, 2.8], "900 K": [3.0, 3.1, 3.1, 3.2]}, "seebeck_mass_in_electron_masses": {"300 K": [4.2, 4.2, 4.2, 4.7], "600 K": [4.6, 4.6, 4.6, 4.7], "900 K": [4.6, 4.6, 4.6, 4.7]}, "highest_power_factor_over_relaxation_time_1e10_W_per_m_K2_s": {"300 K": 19, "600 K": 39, "900 K": 52}, "doping_at_that_power_factor_per_cm3": {"300 K": 8e+20, "600 K": 1e+21, "900 K": 1e+21}, "seebeck_coefficient_at_that_power_factor_microvolt_per_K": {"300 K": 140, "600 K": 198, "900 K": 244}, "gap_of_these_bands_eV": 6.16}, "ground_state": {"method": "r²SCAN", "program": "dft", "energy_above_hull_meV_per_atom": 97, "magnetic_order": "none"}, "notes_on_the_results": {"notes": ["The bands have a gap of 6.16 eV, against a gap of 6.16 eV without spin–orbit coupling.", "Within 0.3 eV of their top, the valence bands have maxima at Γ (one valley), at the zone-boundary point k = (0, 1, 0.5) (one valley, 0.09 eV lower), at a point near k = (0.15, 0, 0) (2 valleys, 0.10 eV lower) and at a point near k = (0.05, 0, 0) (2 valleys, 0.14 eV lower). Here k is in the reciprocal axes of the conventional cell. Valleys with a barrier of under 15 meV between them count as one. Where two bands cross, the interpolation can make the crossing look like a valley.", "The sums count the calculated bands' states within 1.2 eV of the band edges, with BoltzTraP2's limit on the Fermi function's argument (fd._FD_XMAX) set to 60. For the second set, our script finds the mean squared velocity at each energy in bins of 0.005 meV, on up to eight randomly shifted k-meshes.", "BoltzTraP2 interpolated the bands from 680 k-points that symmetry leaves distinct, and misses further points near the edges by about 1 meV. The crystal's lattice planes lie up to 9.4 Å apart, so each k-point near a band edge was put on a line of 12 across the zone, at right angles to those planes. As a check, the sums were repeated with lines of half as many, and with a Fourier series that is smoother from one line to the next, each time with other random shifts. That changes the given tables of Seebeck coefficients and conductivities by 3% or less, with a coefficient's size taken as at least 86 μV/K and at most 500.", "The values without an axis are for grains of all orientations side by side. It can conduct under 5% as well along b as it does at best, so the coefficient there is of little use.", "The highest power factor is sought among the dopings of 10¹⁷ to 10²¹ per cm³ that give the coefficient the carriers' own sign, and leave the Fermi level within 0.5 eV of the gap. At 600 and 900 K it is still rising at one of those limits.", "The remaining notes are on the crystal's structure and ground state.", "The crystal lies 97 meV per atom above another structure of this formula, a measured one (COD 9005807) in space group Fd-3m."]}, "run_times": {"this_property": ["r²SCAN+SOC single point with band energies, 4 runs (14 atoms, 80 k-points): from 10 s (bands at 68 k-points) to 28 s (bands at 121 k-points) on 16 vCPUs, summing to 71 s.", "r²SCAN+SOC single point with band energies (14 atoms, 80 k-points, bands at 229 k-points): 2.2 min on 4 vCPUs (Intel Xeon).", "BoltzTraP2, band interpolation and Boltzmann transport, 3 runs (14 atoms, 10 bands): from 17 s to 17 s (both of those: 680 irreducible k-points) on 4 vCPUs (AMD EPYC), summing to 51 s.", "BoltzTraP2, band interpolation and search for valleys (14 atoms, 10 bands, 227 irreducible k-points): 5 s on 4 vCPUs (Intel Xeon).", "Together these used 31 vCPU-minutes."]}}